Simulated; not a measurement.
{"series": "On NiCl₂(10-14) with one added NiCl₂ unit, one Ni atom takes one I after another", "what_changes": "their number", "about": "These values are gathered from the members' own records, and the series may have further members that aren't given here. A pair of members is compared in the methods that have both. The methods disagree on it if two put it in opposite orders, each by more than any stated margin, and it's otherwise too close to tell if one is within that margin. Signs are counted likewise. A percentage is null where the mean size is within the margin. Agreement between methods doesn't show that they're right.", "quantities": [{"quantity": "the energy to take up the last ligand from its acid, in eV", "methods_and_checks": ["A model of a step in thermal atomic layer etching. Materials and reagents are varied systematically, so this pair needn't be a known or workable etch. Each value is the energy of its equation's right side less the left, so a large positive one is a very unfavourable step. What isn't in square brackets is a gas. Each gas is the one written molecule, though some would condense or form dimers, as those of Al and Ga do strongly. Plane-wave PAW DFT, with no zero-point terms. Learned potentials proposed the structures, r²SCAN+rVV10 converged them, and any other method is a single point on those. RPBE has no dispersion term, so can put a state that dispersion binds, as it does a large adsorbed molecule, far too high. This sort missed our check against the temperatures at which chlorosilanes and TiCl₄ begin to etch fluoride powders, which tests only an order. Over 17 cases, the energy of an atom's whole removal from one flat face in r²SCAN+rVV10 put 28 of 38 like pairs (74%) in the measured order, where the mark was 75% and chance gives 50%. Those cases rest on seven slabs, and no other ligand or sort of surface was tested. With two or more ligands on the atom, one search alone can miss a far lower form. "], "members": [{"member": "1", "note": "[surface] + HI → [Ni with 1 I] + HCl. It starts from a rebuilt surface, 0.07 eV below the prepared one in r²SCAN+rVV10, in which the Ni atom has moved 2.9 Å and has 4 Cl as neighbours. With 1 I, the Ni atom has moved 2.9 Å from its place in the rebuilt surface. HSE06-D3(BJ), RPBE and rev-vdW-DF2 are less sure here.", "r²SCAN+rVV10": -0.25, "HSE06-D3(BJ)": -0.39, "rev-vdW-DF2": -0.41, "ωB97M-V": -0.25}, {"member": "2", "note": "[Ni with 1 I] + HI → [Ni with 2 I] + HCl. It starts from a rebuilt surface, 0.07 eV below the prepared one in r²SCAN+rVV10, in which the Ni atom has moved 2.9 Å and has 4 Cl as neighbours. With 1 I, the Ni atom has moved 2.9 Å from its place in the rebuilt surface. With 2 I, the Ni atom has moved 3.6 Å from its place in the rebuilt surface. HSE06-D3(BJ), RPBE and rev-vdW-DF2 are less sure here.", "r²SCAN+rVV10": -0.19, "HSE06-D3(BJ)": -0.18, "rev-vdW-DF2": -0.36, "RPBE": -0.09, "ωB97M-V": -0.06}]}, {"quantity": "the energy for the atom to leave with its ligands, in eV", "methods_and_checks": ["A model of a step in thermal atomic layer etching. Materials and reagents are varied systematically, so this pair needn't be a known or workable etch. Each value is the energy of its equation's right side less the left, so a large positive one is a very unfavourable step. What isn't in square brackets is a gas. Each gas is the one written molecule, though some would condense or form dimers, as those of Al and Ga do strongly. Plane-wave PAW DFT, with no zero-point terms. Learned potentials proposed the structures, r²SCAN+rVV10 converged them, and any other method is a single point on those. RPBE has no dispersion term, so can put a state that dispersion binds, as it does a large adsorbed molecule, far too high. This sort missed our check against the temperatures at which chlorosilanes and TiCl₄ begin to etch fluoride powders, which tests only an order. Over 17 cases, the energy of an atom's whole removal from one flat face in r²SCAN+rVV10 put 28 of 38 like pairs (74%) in the measured order, where the mark was 75% and chance gives 50%. Those cases rest on seven slabs, and no other ligand or sort of surface was tested. With two or more ligands on the atom, one search alone can miss a far lower form. "], "members": [{"member": "1", "note": "[Ni with 1 I] → [vacancy] + NiClI. It starts from a rebuilt surface, 0.07 eV below the prepared one in r²SCAN+rVV10, in which the Ni atom has moved 2.9 Å and has 4 Cl as neighbours. With 1 I, the Ni atom has moved 2.9 Å from its place in the rebuilt surface. HSE06-D3(BJ), RPBE and rev-vdW-DF2 are less sure here.", "r²SCAN+rVV10": 1.54, "HSE06-D3(BJ)": 1.6, "rev-vdW-DF2": 1.17, "RPBE": 0.27, "ωB97M-V": 1.56}, {"member": "2", "note": "[Ni with 2 I] → [vacancy] + NiI₂. It starts from a rebuilt surface, 0.07 eV below the prepared one in r²SCAN+rVV10, in which the Ni atom has moved 2.9 Å and has 4 Cl as neighbours. With 2 I, the Ni atom has moved 3.6 Å from its place in the rebuilt surface. rev-vdW-DF2 is less sure here.", "r²SCAN+rVV10": 1.48, "HSE06-D3(BJ)": 1.53, "rev-vdW-DF2": 1.26, "RPBE": 0.08, "ωB97M-V": 1.43}], "agreement": {"margin": 0.03, "all methods but RPBE": {"on_each_member's_sign": {"agree": 2, "disagree": 0}, "on_each_pair's_order": {"agree": 0, "disagree": 1}}, "all methods": {"on_each_member's_sign": {"agree": 2, "disagree": 0}, "on_each_pair's_order": {"agree": 0, "disagree": 1}}, "HSE06-D3(BJ) against r²SCAN+rVV10": {"on_each_member's_sign": {"agree": 2, "disagree": 0}, "on_each_pair's_order": {"agree": 1, "disagree": 0}, "mean_difference": 0.055, "mean_absolute_difference_as_percent_of_the_mean_size": 3.6, "mean_absolute_difference_in_changes_between_members_as_percent_of_their_mean_size": 16.7}, "rev-vdW-DF2 against r²SCAN+rVV10": {"on_each_member's_sign": {"agree": 2, "disagree": 0}, "on_each_pair's_order": {"agree": 0, "disagree": 1}, "mean_difference": -0.295, "mean_absolute_difference_as_percent_of_the_mean_size": 19.5, "mean_absolute_difference_in_changes_between_members_as_percent_of_their_mean_size": 250.0}, "ωB97M-V against r²SCAN+rVV10": {"on_each_member's_sign": {"agree": 2, "disagree": 0}, "on_each_pair's_order": {"agree": 1, "disagree": 0}, "mean_difference": -0.015, "mean_absolute_difference_as_percent_of_the_mean_size": 2.3, "mean_absolute_difference_in_changes_between_members_as_percent_of_their_mean_size": 116.7}, "RPBE against r²SCAN+rVV10": {"on_each_member's_sign": {"agree": 2, "disagree": 0}, "on_each_pair's_order": {"agree": 1, "disagree": 0}, "mean_difference": -1.33, "mean_absolute_difference_as_percent_of_the_mean_size": 88.4, "mean_absolute_difference_in_changes_between_members_as_percent_of_their_mean_size": 216.7}}}, {"quantity": "the energy of the whole removal from this site, in eV", "methods_and_checks": ["A model of a step in thermal atomic layer etching. Materials and reagents are varied systematically, so this pair needn't be a known or workable etch. Each value is the energy of its equation's right side less the left, so a large positive one is a very unfavourable step. What isn't in square brackets is a gas. Each gas is the one written molecule, though some would condense or form dimers, as those of Al and Ga do strongly. Plane-wave PAW DFT, with no zero-point terms. Learned potentials proposed the structures, r²SCAN+rVV10 converged them, and any other method is a single point on those. RPBE has no dispersion term, so can put a state that dispersion binds, as it does a large adsorbed molecule, far too high. This sort missed our check against the temperatures at which chlorosilanes and TiCl₄ begin to etch fluoride powders, which tests only an order. Over 17 cases, the energy of an atom's whole removal from one flat face in r²SCAN+rVV10 put 28 of 38 like pairs (74%) in the measured order, where the mark was 75% and chance gives 50%. Those cases rest on seven slabs, and no other ligand or sort of surface was tested. With two or more ligands on the atom, one search alone can miss a far lower form. "], "members": [{"member": "1", "note": "[surface] + HI → [vacancy] + NiClI + HCl. It starts from a rebuilt surface, 0.07 eV below the prepared one in r²SCAN+rVV10, in which the Ni atom has moved 2.9 Å and has 4 Cl as neighbours. RPBE and rev-vdW-DF2 are less sure here.", "r²SCAN+rVV10": 1.3, "HSE06-D3(BJ)": 1.21, "rev-vdW-DF2": 0.76, "ωB97M-V": 1.32}, {"member": "2", "note": "[surface] + 2 HI → [vacancy] + NiI₂ + 2 HCl. It starts from a rebuilt surface, 0.07 eV below the prepared one in r²SCAN+rVV10, in which the Ni atom has moved 2.9 Å and has 4 Cl as neighbours. RPBE and rev-vdW-DF2 are less sure here.", "r²SCAN+rVV10": 1.04, "HSE06-D3(BJ)": 0.96, "rev-vdW-DF2": 0.49, "ωB97M-V": 1.12}]}, {"quantity": "the energy of the whole removal from the bulk crystal, in eV", "methods_and_checks": ["A model of a step in thermal atomic layer etching. Materials and reagents are varied systematically, so this pair needn't be a known or workable etch. Each value is the energy of its equation's right side less the left, so a large positive one is a very unfavourable step. What isn't in square brackets is a gas. Each gas is the one written molecule, though some would condense or form dimers, as those of Al and Ga do strongly. Plane-wave PAW DFT, with no zero-point terms. Learned potentials proposed the structures, r²SCAN+rVV10 converged them, and any other method is a single point on those. RPBE has no dispersion term, so can put a state that dispersion binds, as it does a large adsorbed molecule, far too high. This sort missed our check against the temperatures at which chlorosilanes and TiCl₄ begin to etch fluoride powders, which tests only an order. Over 17 cases, the energy of an atom's whole removal from one flat face in r²SCAN+rVV10 put 28 of 38 like pairs (74%) in the measured order, where the mark was 75% and chance gives 50%. Those cases rest on seven slabs, and no other ligand or sort of surface was tested. With two or more ligands on the atom, one search alone can miss a far lower form. "], "members": [{"member": "1", "note": "[Ni's share of the crystal] + HI → NiClI + HCl.", "r²SCAN+rVV10": 2.37, "HSE06-D3(BJ)": 2.33, "rev-vdW-DF2": 1.76, "RPBE": 0.61, "ωB97M-V": 2.44}, {"member": "2", "note": "[Ni's share of the crystal] + 2 HI → NiI₂ + 2 HCl.", "r²SCAN+rVV10": 2.11, "HSE06-D3(BJ)": 2.08, "rev-vdW-DF2": 1.49, "RPBE": 0.32, "ωB97M-V": 2.25}], "agreement": {"margin": 0.03, "all methods but RPBE": {"on_each_member's_sign": {"agree": 2, "disagree": 0}, "on_each_pair's_order": {"agree": 1, "disagree": 0}}, "all methods": {"on_each_member's_sign": {"agree": 2, "disagree": 0}, "on_each_pair's_order": {"agree": 1, "disagree": 0}}, "HSE06-D3(BJ) against r²SCAN+rVV10": {"on_each_member's_sign": {"agree": 2, "disagree": 0}, "on_each_pair's_order": {"agree": 1, "disagree": 0}, "mean_difference": -0.035, "mean_absolute_difference_as_percent_of_the_mean_size": 1.6, "mean_absolute_difference_in_changes_between_members_as_percent_of_their_mean_size": 3.8}, "rev-vdW-DF2 against r²SCAN+rVV10": {"on_each_member's_sign": {"agree": 2, "disagree": 0}, "on_each_pair's_order": {"agree": 1, "disagree": 0}, "mean_difference": -0.615, "mean_absolute_difference_as_percent_of_the_mean_size": 27.5, "mean_absolute_difference_in_changes_between_members_as_percent_of_their_mean_size": 3.8}, "ωB97M-V against r²SCAN+rVV10": {"on_each_member's_sign": {"agree": 2, "disagree": 0}, "on_each_pair's_order": {"agree": 1, "disagree": 0}, "mean_difference": 0.105, "mean_absolute_difference_as_percent_of_the_mean_size": 4.7, "mean_absolute_difference_in_changes_between_members_as_percent_of_their_mean_size": 26.9}, "RPBE against r²SCAN+rVV10": {"on_each_member's_sign": {"agree": 2, "disagree": 0}, "on_each_pair's_order": {"agree": 1, "disagree": 0}, "mean_difference": -1.77, "mean_absolute_difference_as_percent_of_the_mean_size": 79.2, "mean_absolute_difference_in_changes_between_members_as_percent_of_their_mean_size": 11.5}}}]}